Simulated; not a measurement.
{"formula": "RbK3Th2Te6", "space_group": "C2/m", "property": "relaxed structure and formation energy", "method": {"name": "r²SCAN+rVV10", "program": "our DFT code"}, "notes": ["A learned potential took the relaxation's first steps, and DFT finished it. No distortion of lower symmetry was looked for, except any that an order of spins or orbitals brings, so the crystal may be unstable against one.", "The values with spin–orbit coupling rest on a further run, with no atom moved. All the others leave it out. In our tests on ThN and ThTe, the coupling raised the formation energy by 0.01 eV per atom in our DFT code, but by 0.06 and 0.03 in VASP.", "The hull is built from a list of measured and predicted phases of these elements, in the same method. Most of those were relaxed by a learned potential and then loosely by DFT, which in a few left the potential's cell as it was.", "In our tests the cohesive energies of Th to Cm missed by up to 1 eV per atom.", "A label such as K1 counts that element's sites, in the structure's order.", "The formation energy is relative to bcc Rb, bcc K, fcc Th and trigonal Te.", "Our list of phases has no other structure of this formula, so none was compared.", "Thorium has no stable isotope, so this crystal is radioactive.", "The gap in r²SCAN+rVV10 is typically 20 to 30% too narrow, by our tests.", "With spin–orbit coupling a gap in r²SCAN+rVV10 is usually too narrow, so it needn't be nearer the real one than the gap without."], "structure": {"cell": {"a": 21.032, "b": 4.664, "c": 9.963, "beta": 104.04}, "sites": [["Rb", "2a", 0, 0, 0], ["K", "2c", 0, 0, 0.5], ["K", "4i", 0.3457, 0, 0.1666], ["Th", "4i", 0.3352, 0, 0.6679], ["Te", "4i", 0.177, 0, 0.1266], ["Te", "4i", 0.1761, 0, 0.5605], ["Te", "4i", 0.4808, 0, 0.7304]], "relaxed_in": "r²SCAN+rVV10", "before_relaxation": {"source": "a calculated one from the Alexandria database", "space_group": "C2/m", "cell": {"a": 21.338, "b": 4.694, "c": 10.174, "beta": 104.58}, "sites": [["Rb", "2a", 0, 0, 0], ["K", "2c", 0, 0, 0.5], ["K", "4i", 0.3451, 0, 0.1664], ["Th", "4i", 0.3348, 0, 0.6665], ["Te", "4i", 0.1773, 0, 0.1325], ["Te", "4i", 0.1773, 0, 0.557], ["Te", "4i", 0.4795, 0, 0.7297]]}}, "values": {"formation_energy_eV_per_atom": -1.426, "energy_above_hull_meV_per_atom": 42, "cohesive_energy_eV_per_atom": 4.04, "band_gap_eV": 1.5, "gap_is_direct": false, "least_direct_gap_eV": 1.52, "density_g_per_cm3": 5.02, "volume_Å3_per_atom": 39.5, "magnetic_order": "none", "formation_energy_with_spin_orbit_eV_per_atom": -1.422, "band_gap_with_spin_orbit_eV": 1.35, "least_direct_gap_with_spin_orbit_eV": 1.36, "dimensions_of_bonding": 3, "is_polar": false, "nearest_neighbours_Å": {"Th–Te": 2.97, "K–Te": 3.36, "Rb–Te": 3.51}, "neighbours": {"Rb": "6 Te (4 at 3.51 and 2 at 3.63 Å) [RbTe₆ octahedron, angles 79 to 101°]", "K1": "6 Te (4 at 3.36 and 2 at 3.61 Å) [KTe₆ octahedron, angles 80 to 100°]", "K2": "6 Te at 3.47 to 3.69 Å [KTe₆ octahedron, angles 77 to 100°]", "Th": "6 Te at 2.97 to 3.26 Å [ThTe₆ octahedron, angles 83 to 96°]", "Te1": "2 Th at 3.15 Å (95° apart), 3 K (1 at 3.47 and 2 at 3.68 Å) and 1 Rb at 3.63 Å", "Te2": "3 Th (2 at 3.23 and 1 at 3.26 Å) and 3 K (1 at 3.61 and 2 at 3.69 Å)", "Te3": "1 Th at 2.97 Å, 3 K (2 at 3.36 and 1 at 3.54 Å) and 2 Rb at 3.51 Å"}, "lowest_mixture_of_other_formulas": [{"formula": "K2ThTe3", "space_group": "C2/m", "share_of_atoms": 0.75, "formation_energy_eV_per_atom": -1.471, "structure_is_by_analogy": true}, {"formula": "Rb2ThTe3", "space_group": "C2/m", "share_of_atoms": 0.25, "formation_energy_eV_per_atom": -1.46, "structure_is_by_analogy": true}], "energy_above_that_mixture_meV_per_atom": 42}, "notes_on_the_results": {"notes": ["Through its 6 Te, Th shares edges with 4 Th. That count leaves out Rb and K.", "No moments survive from a start with parallel spins.", "The band gap is indirect, from Γ to the zone-boundary point k = (1, 0, 0). The least direct gap lies at Γ. Here k is in the reciprocal axes of the conventional cell."], "on_the_method": {"known_error": "On compounds with a large volume per atom in our tests, it missed measured formation enthalpies by 0.06 eV per atom and volumes by 1.7% on average. Its competing phases and elements may have used any of our builds. Put on one zero, their energies agreed within 0.13 meV per atom in nine of ten, but about one magnetic run in fifty ended in another state."}}, "run_times": {"relaxation_and_ground_state": ["The learned potential PET-MAD, first guess at the structure, which DFT may not use (12 atoms): 12 s on 4 vCPUs (AMD EPYC).", "Our DFT code, r²SCAN+rVV10 single point, 2 runs (12 atoms): 18 s (15 k-points) and 25 s (24 k-points, spin-polarised) on 4 vCPUs (Intel Xeon).", "Our DFT code, r²SCAN+rVV10 relaxation, 2 runs (12 atoms): 21 s (96 k-points, 2 steps) and 24 s (24 k-points, 8 steps) on 16 vCPUs (Intel Xeon).", "Our DFT code, r²SCAN+rVV10 single point with band energies, 2 runs (12 atoms, 24 k-points): 8 s (bands at 21 k-points) and 21 s (bands at 74 k-points) on 16 vCPUs (Intel Xeon).", "Our DFT code, r²SCAN+rVV10+SOC single point with band energies, 2 runs (12 atoms, 15 k-points): 24 s (bands at 12 k-points) and 27 s (with a search for the band edges over many further k-points) on 16 vCPUs (Intel Xeon).", "Together these used 37 vCPU-minutes."]}}